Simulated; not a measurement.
{"formula": "Sr3SiO5", "space_group": "I4/mcm", "property": "phonon spectrum", "method": {"name": "harmonic phonons by finite displacements in r²SCAN", "program": "Our DFT code for the forces and phonopy 4.13 for the interpolation, with our own scripts for the force constants and sums", "known_error": "In our tests of r²SCAN, 11 of 136 crystals with a measured structure had an imaginary mode, and in 7 crystals whose lowest mode was at 20i to 73i cm⁻¹, VASP's lay within 9 cm⁻¹ of it."}, "notes": ["The force constants are from frozen waves at 4 distinct wavevectors, on a superlattice that is at least 13 Å across.", "The LO–TO splitting is from Born charges and ε∞ found by perturbation theory in our DFT code with r²SCAN.", "The optical frequencies at Γ are without the shift of the longitudinal modes.", "The zone's boundary is listed only where a wave doubles the cell.", "The dispersion's lines are in the reciprocal axes of the conventional cell, and run from Γ up to the wave that doubles the primitive cell. A point with * is interpolated, which is least sure for the lowest branches, and can make a real mode imaginary. At ζ = 0 the longitudinal modes have their shift for that direction.", "A negative frequency is an imaginary one.", "Wavevectors q are in the reciprocal axes of the conventional cell.", "The remaining notes are on the crystal's structure and ground state.", "The gap in r²SCAN is typically 20 to 30% too narrow, by our tests."], "caution": "Some of these results are doubtful; see the notes after them.", "structure": {"cell": {"a": 6.868, "c": 10.816}, "sites": [["Sr", "4a", 0, 0, 0.25], ["Sr", "8h", 0.1817, 0.6817, 0], ["Si", "4b", 0, 0.5, 0.25], ["O", "4c", 0, 0, 0], ["O", "16l", 0.1331, 0.6331, 0.3421]], "relaxed_in": "r²SCAN", "starting_structure": "a calculated one from the Materials Project"}, "values": {"has_imaginary_modes": true, "most_imaginary_frequency_cm-1": -89, "most_imaginary_at": "q = (0, 0, 1)", "highest_frequency_cm-1": 1007, "optical_frequencies_at_gamma_cm-1": [60, 76, 76, 94, 94, 95, 110, 118, 119, 119, 124, 125, 125, 140, 147, 165, 165, 174, 174, 182, 182, 182, 207, 213, 218, 218, 234, 247, 253, 315, 327, 327, 350, 380, 380, 394, 427, 500, 500, 504, 504, 514, 540, 853, 856, 910, 910, 912, 912, 938, 943], "highest_longitudinal_frequency_at_gamma_cm-1": 1005, "frequencies_at_zone_boundary_cm-1": {"q = (0, 0, 1)": [-89, 63, 63, 92, 94, 94, 102, 102, 110, 110, 110, 115, 137, 138, 140, 140, 143, 143, 153, 157, 173, 173, 179, 179, 195, 214, 228, 228, 228, 269, 271, 311, 311, 322, 322, 374, 374, 399, 399, 438, 487, 487, 499, 499, 516, 523, 857, 864, 896, 896, 932, 932, 937, 1007], "q = (1/2, 1/2, 0)": [56, 58, 66, 81, 83, 85, 86, 91, 98, 117, 122, 123, 136, 138, 139, 140, 144, 155, 159, 159, 161, 171, 181, 182, 220, 222, 224, 226, 231, 240, 250, 278, 301, 322, 335, 359, 373, 376, 396, 438, 484, 497, 515, 515, 515, 541, 856, 858, 895, 914, 917, 938, 952, 964], "q = (1/2, 0, 1/2)": [68, 68, 82, 82, 88, 88, 99, 99, 104, 104, 113, 113, 139, 139, 143, 143, 150, 150, 162, 162, 166, 166, 172, 172, 203, 203, 213, 213, 241, 241, 260, 260, 345, 345, 361, 361, 376, 376, 398, 398, 497, 497, 511, 511, 526, 526, 856, 856, 905, 905, 930, 930, 959, 959]}, "dispersion_cm-1": {"(ζ, 0, 0)": {"ζ = 0": [0, 0, 0, 60, 76, 76, 94, 95, 101, 110, 118, 119, 124, 124, 125, 125, 140, 147, 165, 174, 174, 176, 182, 182, 207, 213, 218, 218, 234, 247, 253, 255, 315, 327, 350, 369, 380, 394, 414, 427, 500, 500, 504, 514, 523, 540, 853, 856, 910, 912, 912, 938, 943, 965], "ζ = 1/2*": [65, 71, 79, 83, 86, 89, 96, 97, 109, 109, 115, 118, 133, 136, 140, 142, 149, 153, 156, 163, 165, 168, 171, 183, 186, 198, 220, 223, 231, 250, 252, 269, 339, 351, 356, 365, 373, 377, 383, 423, 491, 499, 505, 515, 517, 533, 856, 858, 902, 909, 924, 938, 948, 966], "ζ = 1": [-89, 63, 63, 92, 94, 94, 102, 102, 110, 110, 110, 115, 137, 138, 140, 140, 143, 143, 153, 157, 173, 173, 179, 179, 195, 214, 228, 228, 228, 269, 271, 311, 311, 322, 322, 374, 374, 399, 399, 438, 487, 487, 499, 499, 516, 523, 857, 864, 896, 896, 932, 932, 937, 1007]}, "(ζ, ζ, 0)": {"ζ = 0": [0, 0, 0, 60, 76, 76, 94, 95, 101, 110, 118, 119, 124, 124, 125, 125, 140, 147, 165, 174, 174, 176, 182, 182, 207, 213, 218, 218, 234, 247, 253, 255, 315, 327, 350, 369, 380, 394, 414, 427, 500, 500, 504, 514, 523, 540, 853, 856, 910, 912, 912, 938, 943, 965], "ζ = 1/4*": [48, 60, 71, 76, 81, 88, 96, 98, 104, 105, 115, 118, 127, 128, 132, 139, 141, 160, 162, 162, 166, 168, 175, 176, 199, 219, 220, 237, 239, 244, 250, 257, 291, 349, 359, 364, 370, 382, 394, 434, 491, 500, 508, 516, 517, 544, 855, 856, 904, 912, 914, 938, 948, 964], "ζ = 1/2": [56, 58, 66, 81, 83, 85, 86, 91, 98, 117, 122, 123, 136, 138, 139, 140, 144, 155, 159, 159, 161, 171, 181, 182, 220, 222, 224, 226, 231, 240, 250, 278, 301, 322, 335, 359, 373, 376, 396, 438, 484, 497, 515, 515, 515, 541, 856, 858, 895, 914, 917, 938, 952, 964]}, "(0, 0, ζ)": {"ζ = 0": [0, 0, 0, 60, 76, 76, 94, 94, 110, 118, 119, 119, 124, 125, 125, 139, 140, 147, 165, 165, 174, 174, 182, 182, 182, 213, 218, 218, 226, 247, 253, 315, 327, 327, 350, 360, 380, 380, 394, 427, 500, 500, 504, 504, 527, 540, 853, 856, 910, 910, 912, 912, 943, 1005], "ζ = 1/2*": [33, 55, 55, 84, 86, 86, 90, 90, 93, 110, 111, 111, 131, 131, 131, 138, 139, 156, 164, 164, 168, 168, 182, 182, 196, 200, 223, 223, 243, 246, 260, 313, 324, 324, 338, 361, 384, 389, 389, 434, 496, 496, 500, 500, 525, 529, 855, 860, 899, 899, 925, 925, 940, 1006], "ζ = 1": [-89, 63, 63, 92, 94, 94, 102, 102, 110, 110, 110, 115, 137, 138, 140, 140, 143, 143, 153, 157, 173, 173, 179, 179, 195, 214, 228, 228, 228, 269, 271, 311, 311, 322, 322, 374, 374, 399, 399, 438, 487, 487, 499, 499, 516, 523, 857, 864, 896, 896, 932, 932, 937, 1007]}}, "density_of_states": {"bin_width_cm-1": 100, "percent_of_modes": [14, 32, 13, 12, 6, 7, 0, 0, 5, 10, 0], "percent_imaginary": 0.3}, "mean_frequency_cm-1": null, "zero_point_energy_meV_per_atom": null, "vibrational_entropy_J_per_K_mol_atoms": null, "isochoric_heat_capacity_J_per_K_mol_atoms": null}, "ground_state": {"method": "r²SCAN", "program": "our DFT code", "energy_above_hull_meV_per_atom": 11, "magnetic_order": "none"}, "notes_on_the_results": {"notes": ["There are imaginary modes at 1 of the 4 wavevectors that were calculated. The lowest calculated mode is 89i cm⁻¹ at the zone-boundary point q = (0, 0, 1). It has 99% of its kinetic energy on O. O moves furthest. So the crystal would distort at 0 K, unless zero-point motion prevents it. Heat can make such a structure stable, which harmonic phonons can't show.", "The sums over the modes don't count as values, since they need every mode to be real. With every imaginary mode, which is 0.3% of all, taken as a real one of the same size, the sums over the zone give a mean frequency of 335 cm⁻¹, a zero-point energy of 62.4 meV per atom, and at 298 K an entropy of 24.4 and a heat capacity of 19.5 J/(K·mol of atoms). The lowest gap in the spectrum runs from 438 to 484 cm⁻¹.", "The remaining notes are on the crystal's structure and ground state.", "Another structure of this formula, a measured one (COD 4001112) in space group P4/ncc, lies 5 meV per atom below the crystal."]}, "run_times": {"this_property": ["Our DFT code, r²SCAN single point, 13 runs (18 atoms, 4×4×4 k-mesh): 14 to 34 s each on 4 vCPUs (AMD EPYC), summing to 5.9 min.", "Our DFT code, r²SCAN single point, 29 runs (36 atoms, 32 k-points): 11 to 33 s each on 16 vCPUs (AMD EPYC), summing to 8.8 min.", "Our DFT code, r²SCAN DFPT permittivity and Born charges with their ground state (18 atoms, 75 k-points, further k-points of its own for the field's response): 16 s on 4 vCPUs (AMD EPYC 9R45).", "phonopy, phonon spectrum and thermal properties from given force constants (18 atoms): 12 s on 4 vCPUs (Intel Xeon).", "phonopy, phonon density of states from given force constants (18 atoms): 5 s on 4 vCPUs (Intel Xeon).", "phonopy, phonon dispersion from given force constants (18 atoms): 1 s on 4 vCPUs (Intel Xeon).", "Together these used 2.8 vCPU-hours."]}}